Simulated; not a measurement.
{"formula": "Ca3PuTe4", "space_group": "P4/mmm", "property": "magnetic ground state among collinear orders", "method": {"name": "r²SCAN+rVV10", "program": "dft", "known_error": "On compounds of Ce, Yb and the actinides in our tests, it told rightly whether a magnet has a net moment or is an antiferromagnet in 29 of 41, and gave moments to 30 of 43 that have no magnetic order."}, "notes": ["The moments are spins alone, and a site's is that within a sphere whose radius is about 0.4 of its atom's shortest bond.", "A label such as Te2 counts that element's sites, in the structure's order.", "The values with spin–orbit coupling rest on a further run, with no atom moved and the spins started along c. All the others leave it out. A small change in an actinide's spin doesn't show that the coupling matters little.", "A partly filled 5f shell has several states in r²SCAN, and a calculation can end in one that is up to 0.1 eV per atom above the lowest, with another gap and another ranking of the magnetic orders. In our tests, r²SCAN's volumes for metals with moments on plutonium ran from 6% too small to 10% too large.", "The moments on plutonium are the spins alone, without the orbital moment, which opposes the spin and is usually as large or larger. The real moments on plutonium, and their order, may be quite different, and in many such metals they vanish. With five 5f electrons plutonium's real moment is about 1 μB at most, and with six it is zero, so a larger spin here doesn't mean a larger real moment.", "DFT can miss strong correlation in the 5f bands of plutonium, so the real states at the Fermi level may be quite different.", "r²SCAN+rVV10 can give a metal moments that are too large, or that the real one lacks, and can choose the wrong order."], "caution": "Some of these results are doubtful; see the notes after them.", "structure": {"cell": {"a": 4.478, "c": 12.74}, "sites": [["Ca", "1a", 0, 0, 0], ["Ca", "2h", 0.5, 0.5, 0.2492], ["Pu", "1b", 0, 0, 0.5], ["Te", "1c", 0.5, 0.5, 0], ["Te", "1d", 0.5, 0.5, 0.5], ["Te", "2g", 0, 0, 0.2482]], "relaxed_in": "r²SCAN+rVV10", "starting_structure": "a calculated one from the Alexandria database"}, "values": {"magnetic_order": "antiferromagnetic", "kind_of_order_is_decided_in_this_method": false, "net_moment_μB_per_formula_unit": 0.0, "site_moments_μB": {"Pu": [5.4, -5.4], "Te2": [0.07, -0.07]}, "with_spin_orbit": {"sizes_of_spin_moments_μB": {"Pu": 5.21}}, "without_it_on_the_same_k_points": {"sizes_of_spin_moments_μB": {"Pu": 5.4}}, "list_of_orders": [{"order": "the ground state's order (spins opposed in none of the Pu–Pu pairs at 4.48 Å, none at 6.33 Å and all at 12.74 Å)", "energy_meV_per_magnetic_atom": -3.5}, {"order": "spins opposed in none of the Pu–Pu pairs at 4.48 Å, none at 6.33 Å and half at 12.74 Å", "energy_meV_per_magnetic_atom": -0.5}, {"order": "parallel spins", "energy_meV_per_magnetic_atom": 0}, {"order": "spins opposed in 1/4 of the Pu–Pu pairs at 4.48 Å, half at 6.33 Å and none at 12.74 Å", "energy_meV_per_magnetic_atom": 25}, {"order": "spins opposed in half of the Pu–Pu pairs at 4.48 Å, all at 6.33 Å and none at 12.74 Å", "energy_meV_per_magnetic_atom": 96}]}, "ground_state": {"method": "r²SCAN+rVV10", "program": "dft", "energy_above_hull_meV_per_atom": 14}, "notes_on_the_results": {"notes": ["By their coarse meshes of k-points, the list's energies can be several meV off.", "The magnetic order is undecided, since the lowest states are too close to rank with confidence. One of them has a net moment of 6.0 μB per formula unit, and the values are for another. Spins are parallel out to 12.67 Å, and opposed in all of the Pu–Pu pairs at 12.74 Å and in none at 13.43 Å. The spins form alternating (001) layers, 12.7 Å apart. The pairs that Te bridges at over 140° are Pu–Te–Pu at 6.33 Å (180°), all parallel.", "This is the lowest state found from eight collinear starts. The list's distances and energies, per Pu, are from rougher runs with fewer k-points, on the structure relaxed from parallel spins. With the full k-points, and relaxed only where that promised a gain, this state lies 2.7 meV per Pu below parallel spins. Relaxing this order promised next to no gain, so its structure is the one to which the parallel start relaxed. The list leaves out further states, from +96 up.", "Spin–orbit coupling takes the ground state's density of states at the Fermi level from 0.20 to 0.85 per eV per atom. So large a change may come from a sharp peak, and is then unreliable."]}}